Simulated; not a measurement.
{"formula": "V4Mo3Ru", "space_group": "P4/mmm", "property": "relaxed structure and formation energy", "method": {"name": "r²SCAN", "program": "dft", "known_error": "On alloys and other crystals with few anions or none in our tests, it missed measured formation enthalpies by 0.05 eV per atom and volumes by 1.5% on average. Its competing phases and elements may have used any of our builds. Put on one zero, their energies agreed within 0.13 meV per atom in nine of ten, but about one magnetic run in fifty ended in another state."}, "notes": ["A learned potential took the relaxation's first steps, and DFT finished it. No distortion of lower symmetry was looked for, except any that an order of spins or orbitals brings, so the crystal may be unstable against one.", "The hull is built from a list of measured and predicted phases of these elements, in the same method. Most of those were relaxed by a learned potential and then loosely by DFT, which in a few left the potential's cell as it was.", "In our tests the cohesive energies of 22 transition metals missed by 0.4 eV per atom on average, and a compound carries its elements' errors in proportion.", "The states at the Fermi level are averaged over about 0.1 eV.", "A label such as Mo1 counts that element's sites, in the structure's order.", "The formation energy is relative to bcc V, bcc Mo and hcp Ru."], "structure": {"cell": {"a": 4.299, "c": 6.07}, "sites": [["V", "4i", 0, 0.5, 0.2512], ["Mo", "1a", 0, 0, 0], ["Mo", "1b", 0, 0, 0.5], ["Mo", "1c", 0.5, 0.5, 0], ["Ru", "1d", 0.5, 0.5, 0.5]], "relaxed_in": "r²SCAN", "before_relaxation": {"source": "a guess, made by putting other elements into another crystal's structure, and relaxing or resizing it with learned potentials", "space_group": "P4/mmm", "cell": {"a": 4.301, "c": 6.085}, "sites": [["V", "4i", 0, 0.5, 0.2512], ["Mo", "1a", 0, 0, 0], ["Mo", "1b", 0, 0, 0.5], ["Mo", "1c", 0.5, 0.5, 0], ["Ru", "1d", 0.5, 0.5, 0.5]]}}, "values": {"formation_energy_eV_per_atom": -0.238, "energy_above_hull_meV_per_atom": 0, "cohesive_energy_eV_per_atom": 5.47, "band_gap_eV": 0.0, "states_at_fermi_level_per_eV_per_atom": 0.51, "unenhanced_sommerfeld_coefficient_mJ_per_K2_per_mol_of_atoms": 1.19, "density_g_per_cm3": 8.77, "volume_Å3_per_atom": 14.03, "magnetic_order": "none", "dimensions_of_bonding": 3, "is_polar": false, "nearest_neighbours_Å": {"V–Mo": 2.63, "V–Ru": 2.63}, "neighbours": {"V": "6 Mo (2 at 2.63 and 4 at 2.64 Å), 2 Ru at 2.63 Å and 6 V (1 at 3.02, 4 at 3.04 and 1 at 3.05 Å)", "Mo1": "8 V at 2.64 Å and 6 Mo at 3.04 Å", "Mo2": "8 V at 2.63 Å, 2 Mo at 3.04 Å and 4 Ru at 3.04 Å", "Mo3": "8 V at 2.64 Å, 2 Ru at 3.04 Å and 4 Mo at 3.04 Å", "Ru": "8 V at 2.63 Å and 6 Mo at 3.04 Å"}, "lowest_mixture_of_other_formulas": [{"formula": "V3MoRu", "space_group": "C2/m", "share_of_atoms": 0.625, "formation_energy_eV_per_atom": -0.299, "structure_is_by_analogy": true}, {"formula": "VMo2", "space_group": "I4/mmm", "share_of_atoms": 0.375, "formation_energy_eV_per_atom": -0.131, "structure_is_from": "Alexandria"}], "energy_above_that_mixture_meV_per_atom": -1}, "notes_on_the_results": {"notes": ["Another structure of this formula, one from Alexandria in space group Pmmm, lies 5 meV per atom above the crystal, which counts as a tie, and has nearly the same volume.", "The relaxed crystal is itself among the listed phases, one built by analogy with a form of V₄Mo₃Os.", "No lower state came from starting with parallel or opposed spins."]}, "run_times": {"relaxation_and_ground_state": ["The learned potential PET-OMat, first guess at the structure, which DFT may not use (8 atoms): 11 s on 4 vCPUs (AMD EPYC).", "r²SCAN single point, 10 runs: from 6 s (8 atoms, 256 k-points, light settings) to 32 s (16 atoms, 128 k-points, spin-polarised, light settings) on 4 vCPUs (AMD EPYC), summing to 2.6 min.", "r²SCAN relaxation (8 atoms, 360 k-points, 5 steps): 16 s on 4 vCPUs (AMD EPYC).", "r²SCAN single point with band energies (8 atoms, 392 k-points, bands at 193 k-points): 18 s on 4 vCPUs (AMD EPYC).", "Together these used 13 vCPU-minutes."]}}